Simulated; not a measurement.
{"formula": "Li2NbVOs2Ge2", "space_group": "P-4m2", "property": "refractive index and optical absorption", "method": {"name": "r²SCAN by independent particles, moved to HSE06's gap, without excitons, local fields, phonons or spin–orbit coupling", "program": "dft", "known_error": "In our tests on 54 crystals with direct gaps over 1.2 eV, it missed the refractive index measured below the gap by 3% on average, while Abbe numbers were about a quarter too high, and absorption near the edge was often only half the measured."}, "notes": ["If p, d or f levels of Os form a band edge, spin–orbit coupling mixes them, which can brighten a weak or forbidden transition, though not one that parity forbids.", "The onsets share the error of HSE06's gap. In our tests on 13 compounds of Ru, Rh or Os without moments, to which it gave under 2.3 eV, HSE06's gap was always wider than the measured one, by 0.35 eV on average.", "Coordinates of k are in the reciprocal axes of the conventional cell.", "The remaining notes are on the crystal's structure and ground state.", "In an intermetallic compound, boride, carbide or silicide of a transition metal, the gap in r²SCAN can be too wide as well as too narrow."], "values": {"refractive_index_at_long_wavelengths": 4.84, "electronic_permittivity": 23.4, "refractive_index_at_589_nm": 5.08, "refractive_index_at_589_nm_by_polarisation": {"across c": 4.7, "along c": 5.75}, "birefringence_at_long_wavelengths": 0.007, "birefringence_at_589_nm": 1.046, "abbe_number": null, "onset_of_direct_absorption_at_1_per_μm_eV": 1.5, "onset_above_band_gap_eV": 0.81, "onset_of_direct_absorption_at_10_per_μm_eV": 1.58, "direct_absorption_at_589_nm_per_μm": 72, "efficiency_of_an_ideal_solar_cell_0.5_μm_thick_by_direct_absorption_percent": 10.7}, "structure": {"cell": {"a": 4.258, "c": 6.046}, "sites": [["Li", "2g", 0, 0.5, 0.2636], ["Nb", "1a", 0, 0, 0], ["V", "1c", 0.5, 0.5, 0.5], ["Os", "2g", 0, 0.5, 0.7427], ["Ge", "1b", 0.5, 0.5, 0], ["Ge", "1d", 0, 0, 0.5]], "relaxed_in": "r²SCAN", "starting_structure": "a calculated one from the Open Quantum Materials Database"}, "ground_state": {"method": "r²SCAN", "program": "dft", "energy_above_hull_meV_per_atom": 0, "magnetic_order": "none"}, "notes_on_the_results": {"notes": ["Every transition is moved up by 0.27 eV, which makes the least direct gap 1.39 eV, as in HSE06. The band gap in HSE06 is 0.69 eV, and without phonons nothing is absorbed between the two.", "The transition across r²SCAN's least direct gap, at a point near k = (0.49, 0, 0.5), is weak: its Kane energy 2|p|²/m is 0.02 eV, as a mean over polarisations (0.03 across c and 0.00 along c). That is summed over the 2 transitions within about 0.03 eV of the lowest. The first transition at that point whose mean Kane energy is 1 eV or more lies 0.15 eV higher.", "The polarisations' onsets lie close together: their spread, from where one reaches 1 per μm to where all do, is 0.04 eV.", "Up to 8 eV, the mean ε₂, smoothed by 0.1 eV, has peaks of 37 at 1.8 eV, 22 at 4.3 eV and 10 at 6.8 eV.", "Light of 589 nm lies above the direct gap, so the index there is the real part of a complex one, which we haven't tested and which can change fast with the wavelength. The mean index doesn't rise from 656 nm to 486, where it is 5.65 and 3.77, so it has no Abbe number.", "Sunlight (AM1.5G) offers 60.9 mA/cm² above the band gap of 0.69 eV, of which a film 500 nm thick on a mirror, with no reflection at its front, absorbs 29.5 by direct transitions. With only the radiative loss of a perfect absorber with that gap, a film's efficiency would be 10.7%. With so indirect a gap a real film also absorbs with a phonon's help, as silicon does, and could be far more efficient.", "Spin–orbit coupling, which is left out, narrows the band gap by 0.11 eV, but hardly changes the least direct one."]}, "run_times": {"this_property": ["HSE06 single point with band energies (8 atoms, 245 k-points, bands at 10 k-points): 70 s on 16 vCPUs (Intel Xeon).", "r²SCAN single point with independent-particle optics (8 atoms, 256 k-points, 91 bands, k·p interpolation between the k-points): 54 s on 4 vCPUs (Intel Xeon).", "r²SCAN single point with independent-particle optics (8 atoms, 256 k-points, 1 k-point for the optics, 31 empty bands): 25 s on 4 vCPUs (Intel Xeon).", "Together these used 24 vCPU-minutes."]}}